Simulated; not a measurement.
{"formula": "Fe3Pt4Ag", "space_group": "P4/mmm", "property": "magnetic ground state among collinear orders", "method": {"name": "r²SCAN", "program": "dft", "known_error": "On metals of V to Ni other than oxides and halides in our tests, it told rightly whether a magnet has a net moment or is an antiferromagnet in 82 of 96, made strong magnets' net moments 14% too large on average, and gave moments to 13 of 22 that have no magnetic order. Its competing phases and elements may have used any of our builds. Put on one zero, their energies agreed within 0.13 meV per atom in nine of ten, but about one magnetic run in fifty ended in another state."}, "notes": ["The moments are spins alone, and a site's is that within a sphere whose radius is about 0.4 of its atom's shortest bond.", "A label such as Fe1 counts that element's sites, in the structure's order.", "The values with spin–orbit coupling rest on a further run, with no atom moved and the spins started along c. All the others leave it out.", "Moments that are too large can reverse the polarisation's sign, as they do in iron.", "r²SCAN puts the magnetic metals Cr, Fe and Co too low in energy beside many of their compounds, so one that has been made can seem unstable, most of all where that element is among its competing phases.", "In our tests r²SCAN made most magnetic metals' net moments too large, a few by over half. A weak moment can be several times too large, and even a large one may not be real."], "caution": "Some of these results are doubtful; see the notes after them.", "structure": {"cell": {"a": 2.761, "c": 15.198}, "sites": [["Fe", "1a", 0, 0, 0], ["Fe", "2g", 0, 0, 0.2423], ["Pt", "2h", 0.5, 0.5, 0.1206], ["Pt", "2h", 0.5, 0.5, 0.3587], ["Ag", "1b", 0, 0, 0.5]], "relaxed_in": "r²SCAN", "starting_structure": "a calculated one, made by putting other elements into a structure from the Materials Project or the Crystallography Open Database and relaxing it with the learned potential PET-OMat"}, "values": {"magnetic_order": "ferromagnetic", "kind_of_order_is_decided_in_this_method": true, "net_moment_μB_per_formula_unit": 11.03, "magnetisation_T": 1.11, "site_moments_μB": {"Fe1": 3.31, "Fe2": 3.33, "Pt1": 0.43, "Pt2": 0.28}, "spin_polarisation_at_fermi_level_percent": -52, "with_spin_orbit": {"sizes_of_spin_moments_μB": {"Fe": 3.32, "Pt": {"from": 0.28, "to": 0.43}}, "net_spin_moment_μB_per_formula_unit": 10.99}, "without_it_on_the_same_k_points": {"sizes_of_spin_moments_μB": {"Fe": 3.33, "Pt": {"from": 0.29, "to": 0.44}}, "net_spin_moment_μB_per_formula_unit": 11.11}, "list_of_orders": [{"order": "parallel spins", "energy_meV_per_magnetic_atom": 0}, {"order": "spins opposed in none of the Fe1–Fe1 pairs at 2.76 Å, none of the Fe1–Fe2 pairs at 3.68 Å and all of the Fe2–Fe2 pairs at 7.83 Å", "energy_meV_per_magnetic_atom": 5.1}, {"order": "spins opposed in none of the Fe1–Fe1 pairs at 2.76 Å, all of the Fe1–Fe2 pairs at 3.68 Å and none of the Fe2–Fe2 pairs at 7.83 Å", "energy_meV_per_magnetic_atom": 7.3}, {"order": "spins opposed in all of the Fe1–Fe1 pairs at 2.76 Å, all of the Fe1–Fe2 pairs at 3.68 Å and all of the Fe2–Fe2 pairs at 7.83 Å", "energy_meV_per_magnetic_atom": 46}]}, "ground_state": {"method": "r²SCAN", "program": "dft", "energy_above_hull_meV_per_atom": 13}, "notes_on_the_results": {"notes": ["By their coarse meshes of k-points, the list's energies can be several meV off.", "The polarisation is averaged over about 0.1 eV, and is negative since it favours the minority spin.", "This is the lowest state found from 15 collinear starts. The list's distances and energies, per Fe, are from rougher runs with fewer k-points, on the structure relaxed from parallel spins. With the full k-points, and relaxed only where that promised a gain, the best other state lies 5.0 meV per Fe higher. The list leaves out further states, from +14.8 up."]}}